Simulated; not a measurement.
{"material": "amorphous SiO₂/largely crystalline HfO₂ with an oxide layer of Lu", "family": "dipole layers between amorphous silica and largely crystalline hafnia", "design": {"dopant": "Lu", "codopant": null, "share": 50}, "added_cations_1e14_per_cm2": {"Lu": 7.26}, "method": "Learned potentials made this structure. NEP89 quenched the two films, and PET-MAD relaxed them, and then, with every mass set to 25 u, melted the middle of the stack at 5000 K, held it at 3200 K for 4.5 ps, cooled it to 1400 K in 9 ps and then to 100 K, and relaxed it. r²SCAN at 500 eV (PAW, Γ point, dipole correction) then relaxed it for up to 12 steps, towards 0.12 eV/Å. Atoms tagged 0 stayed where the potentials put them, and those tagged 2 moved as one body. The undoped stacks' and crystalline oxides' values were calculated beforehand in the DFT code, with the same PAW files. A threshold shift is the vacuum step of a blank, which is the same stack with a layer of HfO₂, less this stack's.", "check_against_measurements": "This method missed its check: for six elements, differences between mean shifts were 0.32 V off, where 0.25 was allowed and predicting no change gives 0.44. That supports a large change's direction, and not its size. The other quantities are unchecked. No measured shift was compared for Lu.", "limits": "There is no silicon channel, gate metal or fixed charge, and the layer was put at the interface by hand. The potentials have no explicit long-range electrostatics. PET-MAD's energies favour large dipoles more than r²SCAN's do, so it probably exaggerates differences between layers. The slab's free faces can set its gap. The melt's height is fixed by an assumed volume for each oxide, which the added thickness mostly repeats.", "note": "This is one small glass. Its step scatters from glass to glass by 0.6 to 1.2 V, depending on the layer, so only the mean of many is a prediction. A state's shares are as the DFT code divides it among the atoms, and another division would give other shares.", "zero_of_the_shifts": "The blank only adds HfO₂ to HfO₂, which should shift nothing, yet its vacuum step lies 0.26 ± 0.05 V from that of the stack with no layer, for an unknown cause. So the zero of these shifts is unsure by about that much, and those from the blank were mostly more negative than the measured ones. This layer's mean shift is negative from the blank and positive from the stack with no layer, so the calculation doesn't show which way it moves a threshold.", "threshold_shift_of_all_cells_V": {"mean": -0.252, "standard_error": 0.076, "cells": 128, "mean_from_the_stack_with_no_layer": 0.013}, "r2SCAN": {"vacuum_step_hafnia_less_silica_eV": -0.902, "slab_gap_eV": 4.395, "highest_filled_state_shares": {"Si": 0.01, "O": 0.92, "Hf": 0.01, "Lu": 0.06}, "lowest_empty_state_shares": {"Si": 0.0, "O": 0.4, "Hf": 0.6, "Lu": 0.0}, "threshold_shift_V": -0.714, "largest_force_left_eV_per_angstrom": 0.112, "dopants": {"Lu": {"effective_coordination_number": 5.21, "oxygen_bond_angstrom": 2.223, "share_of_its_oxygens_on_Si": 0.68, "share_of_its_oxygens_on_Hf": 0.42}}, "Si_O_Si_bridges": 39, "oxygens_on_one_Si": 19, "O_O_bonds": 0}, "structure_from_the_learned_potentials": {"cell_angstrom": [10.5, 10.5, 29.0], "elements": "Si O Si O O O O O O Si O O O O Si Si O Si O Si O O O O Si O Si Si O O Si O O Si Si Si O O O Si O Si O O O Si Si Si Si O O O O O O O O O O O Si Si O O Si O O Si O O O O Hf O O O O O O O O O O O Hf Hf Hf O Hf O O O O O Hf Hf O O Hf O Hf O O O Hf O O O O Hf Hf O O Hf O O O O Hf Hf O O Hf Hf O O Hf O O Hf O O O Hf Hf O O O Hf O Hf O Hf O Lu O O Lu Lu O O Lu O Lu O Lu O Lu O Lu O O O O", "tags": "11101010110010101110000110000110000010011010110111100110111000100001110011112122211211121222111221212222121122212221211121121112211112211221222211111111111111111111", "positions_angstrom": [[2.025, 8.864, 12.899], [1.84, 2.22, 10.622], [6.512, 2.69, 16.045], [9.895, 1.526, 6.186], [9.114, 4.469, 13.637], [2.95, 8.216, 5.463], [5.987, 3.894, 15.105], [3.954, 6.67, 8.888], [0.139, 6.59, 14.276], [1.282, 0.609, 14.839], [7.539, 0.433, 5.417], [5.524, 9.154, 5.388], [7.945, 8.406, 15.136], [8.316, 4.594, 7.829], [8.678, 1.093, 10.701], [4.426, 3.384, 8.711], [2.724, 10.018, 11.994], [6.971, 5.256, 8.667], [6.13, 0.601, 18.23], [0.412, 2.685, 6.728], [1.203, 8.597, 7.375], [1.874, 0.763, 8.353], [1.94, 2.366, 6.312], [6.449, 6.816, 8.45], [9.751, 5.922, 13.139], [10.326, 4.081, 6.164], [7.068, 9.426, 5.859], [8.041, 10.284, 8.458], [0.317, 2.795, 8.357], [5.204, 8.509, 10.252], [4.451, 0.323, 15.203], [9.375, 7.399, 7.409], [2.1, 6.208, 6.958], [9.219, 7.242, 5.791], [4.06, 9.236, 6.118], [2.875, 1.327, 7.163], [4.462, 9.449, 16.129], [3.12, 4.274, 8.383], [8.546, 5.795, 5.466], [7.428, 8.043, 13.648], [0.432, 0.671, 16.176], [1.636, 7.568, 6.185], [10.229, 1.017, 10.13], [5.764, 4.244, 8.358], [7.102, 4.873, 10.288], [6.531, 3.395, 10.78], [8.265, 1.59, 6.294], [5.068, 7.827, 8.803], [0.685, 6.914, 10.68], [5.008, 2.999, 10.229], [7.869, 10.314, 10.05], [0.289, 7.352, 5.258], [3.415, 0.221, 6.119], [10.302, 5.891, 11.592], [5.061, 0.104, 13.699], [9.588, 9.929, 8.122], [8.341, 6.832, 12.986], [2.874, 0.686, 15.026], [0.957, 9.8, 13.786], [7.849, 1.303, 7.873], [10.303, 8.498, 8.172], [2.657, 5.803, 8.432], [1.585, 6.037, 9.65], [7.112, 9.356, 7.491], [8.732, 4.411, 6.285], [4.313, 8.902, 7.669], [8.168, 8.371, 5.257], [1.022, 1.757, 9.345], [7.707, 2.334, 10.356], [10.408, 7.986, 9.718], [4.19, 2.051, 7.809], [7.878, 3.098, 5.792], [4.35, 9.916, 18.405], [6.132, 8.57, 18.007], [0.792, 5.983, 20.057], [9.06, 8.388, 17.877], [0.782, 4.263, 23.742], [7.912, 3.184, 19.404], [4.284, 4.263, 23.742], [0.783, 9.512, 23.743], [9.535, 1.854, 21.733], [4.338, 8.507, 19.881], [4.276, 0.749, 20.033], [7.783, 9.511, 23.742], [7.769, 9.837, 18.584], [4.235, 4.812, 18.123], [6.052, 7.296, 19.685], [4.285, 9.511, 23.742], [2.471, 7.372, 19.595], [6.034, 9.829, 21.923], [6.032, 1.856, 21.733], [9.535, 9.828, 21.922], [7.763, 8.492, 20.056], [4.21, 5.96, 19.905], [0.91, 4.68, 18.12], [2.533, 8.361, 23.313], [4.28, 7.071, 23.68], [8.06, 3.174, 16.727], [9.534, 3.112, 23.315], [7.74, 5.861, 16.082], [4.284, 5.696, 22.212], [7.786, 4.262, 23.743], [7.786, 7.07, 23.683], [4.285, 1.822, 23.689], [9.509, 7.242, 19.605], [2.533, 4.58, 21.924], [5.854, 3.369, 17.638], [2.645, 3.53, 17.978], [9.535, 4.576, 21.92], [6.034, 3.111, 23.316], [9.535, 8.36, 23.314], [7.775, 0.717, 20.151], [0.784, 7.07, 23.686], [4.285, 0.449, 22.217], [2.528, 7.107, 21.729], [4.377, 3.265, 19.714], [0.785, 1.821, 23.688], [6.491, 3.274, 12.395], [7.755, 4.753, 17.984], [0.835, 9.859, 17.861], [2.536, 1.859, 21.734], [4.297, 6.182, 16.388], [9.563, 1.856, 19.68], [2.534, 3.113, 23.317], [0.842, 0.766, 20.1], [0.698, 8.499, 19.482], [2.561, 2.066, 19.523], [6.035, 4.579, 21.924], [6.035, 7.104, 21.731], [6.051, 2.153, 19.541], [7.801, 5.935, 20.026], [2.351, 6.116, 17.959], [0.562, 3.174, 19.394], [7.785, 0.446, 22.215], [0.783, 5.698, 22.213], [9.49, 0.438, 18.251], [6.113, 5.938, 18.15], [7.784, 1.82, 23.685], [0.785, 0.449, 22.216], [9.57, 5.814, 18.073], [7.786, 5.696, 22.213], [9.537, 7.104, 21.731], [6.034, 8.361, 23.312], [2.535, 9.832, 21.925], [9.556, 7.197, 16.071], [7.041, 9.301, 12.724], [6.004, 7.181, 13.831], [2.819, 7.675, 16.016], [0.994, 0.952, 12.03], [2.774, 8.649, 17.97], [1.394, 7.825, 11.824], [9.652, 2.891, 15.205], [0.83, 8.449, 16.408], [6.956, 4.978, 13.745], [2.574, 0.612, 18.105], [4.872, 8.864, 12.341], [0.76, 1.863, 13.923], [6.94, 1.093, 13.187], [7.606, 1.808, 14.929], [6.122, 7.243, 16.236], [3.15, 8.149, 13.804], [0.246, 4.176, 16.377], [8.943, 0.984, 12.272], [5.286, 1.509, 15.911]]}, "structure_after_r2SCAN": {"cell_angstrom": [10.5, 10.5, 29.0], "elements": "Si O Si O O O O O O Si O O O O Si Si O Si O Si O O O O Si O Si Si O O Si O O Si Si Si O O O Si O Si O O O Si Si Si Si O O O O O O O O O O O Si Si O O Si O O Si O O O O Hf O O O O O O O O O O O Hf Hf Hf O Hf O O O O O Hf Hf O O Hf O Hf O O O Hf O O O O Hf Hf O O Hf O O O O Hf Hf O O Hf Hf O O Hf O O Hf O O O Hf Hf O O O Hf O Hf O Hf O Lu O O Lu Lu O O Lu O Lu O Lu O Lu O Lu O O O O", "tags": "11101010110010101110000110000110000010011010110111100110111000100001110011112122211211121222111221212222121122212221211121121112211112211221222211111111111111111111", "positions_angstrom": [[2.02, 8.886, 12.832], [1.879, 2.261, 10.572], [6.501, 2.74, 15.974], [9.895, 1.526, 6.186], [9.107, 4.52, 13.589], [2.95, 8.216, 5.463], [5.96, 3.916, 15.013], [3.954, 6.67, 8.888], [0.144, 6.651, 14.203], [1.292, 0.647, 14.778], [7.539, 0.433, 5.417], [5.524, 9.154, 5.388], [7.954, 8.51, 15.007], [8.316, 4.594, 7.829], [8.706, 1.104, 10.693], [4.426, 3.384, 8.711], [2.716, 10.032, 11.911], [6.971, 5.258, 8.654], [6.172, 0.722, 18.112], [0.412, 2.685, 6.728], [1.203, 8.597, 7.375], [1.874, 0.763, 8.353], [1.94, 2.366, 6.312], [6.445, 6.81, 8.42], [9.75, 5.958, 13.085], [10.326, 4.081, 6.164], [7.068, 9.426, 5.859], [8.041, 10.284, 8.458], [0.317, 2.795, 8.357], [5.231, 8.514, 10.218], [4.47, 0.368, 15.119], [9.375, 7.399, 7.409], [2.1, 6.208, 6.958], [9.219, 7.242, 5.791], [4.06, 9.236, 6.118], [2.875, 1.327, 7.163], [4.536, 9.48, 16.012], [3.12, 4.274, 8.383], [8.546, 5.795, 5.466], [7.448, 8.124, 13.523], [0.418, 0.767, 16.092], [1.636, 7.568, 6.185], [10.25, 1.029, 10.107], [5.764, 4.244, 8.358], [7.116, 4.886, 10.27], [6.541, 3.418, 10.769], [8.265, 1.59, 6.294], [5.071, 7.821, 8.784], [0.684, 6.911, 10.656], [5.016, 3.006, 10.228], [7.894, 10.324, 10.052], [0.289, 7.352, 5.258], [3.415, 0.221, 6.119], [10.306, 5.877, 11.547], [5.064, 0.192, 13.607], [9.588, 9.929, 8.122], [8.365, 6.9, 12.897], [2.876, 0.662, 14.98], [0.958, 9.844, 13.713], [7.849, 1.303, 7.873], [10.303, 8.498, 8.172], [2.657, 5.803, 8.432], [1.582, 6.036, 9.632], [7.112, 9.356, 7.491], [8.732, 4.411, 6.285], [4.313, 8.902, 7.669], [8.168, 8.371, 5.257], [1.038, 1.768, 9.326], [7.707, 2.331, 10.368], [10.402, 7.989, 9.711], [4.19, 2.051, 7.809], [7.878, 3.098, 5.792], [4.399, 10.031, 18.309], [6.159, 8.688, 17.908], [0.829, 6.098, 19.918], [9.008, 8.454, 17.759], [0.822, 4.39, 23.602], [7.962, 3.31, 19.256], [4.324, 4.39, 23.603], [0.823, 9.639, 23.603], [9.575, 1.981, 21.593], [4.38, 8.63, 19.777], [4.319, 0.877, 19.904], [7.824, 9.638, 23.602], [7.798, 9.951, 18.481], [4.269, 4.935, 17.985], [6.09, 7.411, 19.558], [4.325, 9.639, 23.603], [2.495, 7.483, 19.467], [6.074, 9.956, 21.783], [6.072, 1.983, 21.594], [9.575, 9.956, 21.782], [7.792, 8.623, 19.963], [4.228, 6.086, 19.76], [0.941, 4.78, 17.992], [2.573, 8.488, 23.174], [4.32, 7.199, 23.54], [8.061, 3.264, 16.608], [9.575, 3.239, 23.176], [7.737, 5.956, 15.919], [4.324, 5.824, 22.073], [7.826, 4.39, 23.604], [7.826, 7.197, 23.543], [4.325, 1.949, 23.55], [9.532, 7.356, 19.468], [2.573, 4.708, 21.784], [5.867, 3.453, 17.531], [2.688, 3.657, 17.865], [9.575, 4.703, 21.78], [6.074, 3.239, 23.176], [9.575, 8.488, 23.174], [7.813, 0.855, 20.022], [0.824, 7.197, 23.547], [4.325, 0.577, 22.077], [2.568, 7.234, 21.589], [4.415, 3.398, 19.608], [0.825, 1.948, 23.549], [6.514, 3.328, 12.38], [7.797, 4.872, 17.829], [0.901, 10.019, 17.8], [2.576, 1.986, 21.595], [4.342, 6.288, 16.27], [9.594, 1.983, 19.549], [2.574, 3.241, 23.178], [0.891, 0.87, 19.944], [0.713, 8.608, 19.349], [2.608, 2.201, 19.393], [6.075, 4.706, 21.785], [6.075, 7.232, 21.591], [6.09, 2.28, 19.417], [7.844, 6.055, 19.883], [2.364, 6.243, 17.8], [0.611, 3.29, 19.286], [7.825, 0.574, 22.076], [0.823, 5.826, 22.073], [9.527, 0.528, 18.157], [6.151, 6.039, 18.029], [7.824, 1.947, 23.545], [0.825, 0.576, 22.076], [9.612, 5.924, 17.915], [7.826, 5.823, 22.074], [9.577, 7.232, 21.591], [6.074, 8.489, 23.173], [2.575, 9.96, 21.786], [9.566, 7.331, 15.966], [7.05, 9.375, 12.602], [6.012, 7.282, 13.721], [2.815, 7.753, 15.947], [1.021, 1.011, 11.998], [2.812, 8.782, 17.873], [1.4, 7.824, 11.786], [9.665, 2.898, 15.126], [0.839, 8.575, 16.341], [6.953, 5.076, 13.742], [2.636, 0.752, 17.971], [4.873, 8.905, 12.287], [0.819, 1.924, 13.868], [6.952, 1.171, 13.114], [7.59, 1.796, 14.9], [6.136, 7.394, 16.133], [3.158, 8.193, 13.734], [0.255, 4.17, 16.298], [9.002, 1.024, 12.261], [5.248, 1.571, 15.847]]}, "run_times": ["melt and quench of 2 cells with the learned potential PET-MAD, 64 runs (164 atoms): 2,737 to 4,659 s each on 4 vCPUs (AMD EPYC, Intel Xeon).", "r²SCAN relaxation, 128 runs (164 atoms): 130 to 1,307 s each on 16 vCPUs (AMD EPYC, Intel Xeon).", "HSE06 single point, 4 runs (164 atoms): 473 to 563 s each on 16 vCPUs (AMD EPYC)."]}